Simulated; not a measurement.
{"compound": "Co(tBu-dad)2", "formula": "C20H40CoN4", "g_per_mol": 395.5, "ligands_with_charges_guessed_from_their_bond_lengths": {"tBu-dad": "CC(C)(C)N=CC=NC(C)(C)C, bound by 2 N"}, "crystal": "The start is a measured structure (at 100 K, Knisley et al., 2011, doi:10.1021/om200626w; COD 4065215). As it's used here, it's in P2_12_12_1 and is made of molecules, with 4 C20H40CoN4 in a primitive cell.", "method": "Plane-wave PAW DFT in VASP 6.6.1, at 520 eV, without spin–orbit coupling. rev-vdW-DF2 relaxed the crystal, with its cell and in its starting symmetry unless a mode at Γ proved clearly unstable, and the free molecule. r²SCAN-D4, r²SCAN+rVV10 and, in all but the dearest crystals, PBE0-D4 are single points on those structures. The compound is taken to stay this crystal and to evaporate whole: melting, other crystal forms, the loss of a ligand and decomposition weren't calculated, so a value doesn't show that it can be sublimed. Each molecule is in a cube that keeps it over 9 Å from its images, with a dipole correction. The crystal's k-mesh is 2×2×1 for its energies, in a primitive cell of 9.1×13.4×17.9 Å, and repeats over at least 10.5 Å for its relaxation. PBE0's exact exchange is cut off at 7 Å in both phases. No larger or smaller molecule was tried in the vapour. Its vibrations weren't calculated, so it has no vapour pressure, and the crystal's stability is untested.", "known_errors": ["In a check against measurements, rev-vdW-DF2 met our marks for enthalpies and temperatures, but missed our mark for changes between like compounds. They're mostly halides, carbonyls, cyclopentadienyls and β-diketonates, with no amide or alkoxide. Some vibrations, single points and gases' shapes were redone after its first scores.", "On 69 measured crystals the enthalpy's mean error was 13% in rev-vdW-DF2, 13% in r²SCAN-D4, 19% in r²SCAN+rVV10 and 11% in PBE0-D4, with biases of +8%, +3%, +17% and +3%. Part of that is the measurements', as two of one compound differ by 13% on average, in the 39 that have several. In rev-vdW-DF2 the change between 92 like pairs was off by 14 kJ/mol (81% of its mean size), with the right sign in 40 of the 53 changes of 10 kJ/mol or more.", "On 29, the kelvins at which a measured pressure is reached were off by 8%, 12%, 8% and 12%, in that order of methods, and the pressures by a mean 1.0, 1.6, 1.0 and 1.7 powers of ten. For the 16 metal-organics, hypothetical packings included, log10 of the calculated pressure over the measured one averaged +1.2, +1.9, +0.1 and +2.4, and 9 M(acac)3's entropies of sublimation were 12 to 20% too high, which r²SCAN+rVV10's high enthalpies offset.", "Hypothetical packings were off by 24% in 25 enthalpies and 15% in 6 temperatures, in rev-vdW-DF2. The worst temperature, ZrBr4's, was off by -44%.", "A second DFT program, our DFT code, repeated 44 early crystals' static energies on the same structures. It differed by a mean 1.5% in r²SCAN+rVV10, but was always lower in rev-vdW-DF2: by 4 to 7% for compounds with carbon, and by up to 18% for halides.", "In small crystals, 680 eV (six tested) or finer grids (five) moved the static energies by 0.6% at most. Another 3 Å on the least vacuum and the mesh's least repeat (eleven) moved them by up to 0.3%, or 2% in SbI3. A larger cell for the vibrations moved six crystals' entropies by up to 1.6%, and their lowest optical modes by up to 7%, but in 39 whose first cell had forces of over 0.04 eV/Å it moved the entropy by up to 6%, and in 17 of those a low mode by 10 to 58%. ", "For a random 30 early molecules of over 35 atoms, a longer search of the gas's shapes, from another seed, gained at most 0.6 kJ/mol (0.3% of the static energy). "], "spin": {"net_unpaired_electrons": "1", "about": "The lowest that was found in r²SCAN, for the molecule in its starting shape. It's held in both phases, with the crystal's molecules parallel.", "others_in_kJ_per_mol_above_it": {"3": 53, "5": 103}}, "sublimation": [{"change": "Co(tBu-dad)2, crystal → Co(tBu-dad)2, gas", "static_energy_kJ_per_mol": {"rev-vdW-DF2": 127.1, "r²SCAN-D4": 109.8, "r²SCAN+rVV10": 129.6, "PBE0-D4": 99.6, "range": "30.0 kJ/mol, 26% of their mean size"}, "enthalpy_at_298_K_kJ_per_mol_guessed_as_2RT_less": {"rev-vdW-DF2": 122.2, "r²SCAN-D4": 104.8, "r²SCAN+rVV10": 124.6, "PBE0-D4": 94.7, "range": "29.9 kJ/mol, 27% of their mean size"}}], "parts_of_the_first_static_energy_kJ_per_mol": {"parting_the_rigid_molecules_in_rev-vdW-DF2": 129.0, "their_relaxing_in_the_gas_in_rev-vdW-DF2": -1.9, "the_D4_term_of_r²SCAN-D4": 80.8, "the_D4_term_of_PBE0-D4": 123.9}, "in_rev-vdW-DF2": {"mean_bonds_Å": {"measured": {"Co–N": 1.932}, "relaxed_crystal": {"Co–N": 1.887}, "gas": {"Co–N": 1.891}}, "crystal": {"density_g_per_cm3": 1.2, "short_contacts_between_molecules_Å": {"H···H": 2.22, "C···H": 2.81, "C···C": 3.74}, "space_group": "P2_12_12_1", "hall_symbol": "P 2ac 2ab", "cell_Å_and_degrees": [9.144, 13.395, 17.865, 90.0, 90.0, 90.0], "fractional_sites": "Co 0.7041 0.5007 0.9203; N 0.8002 0.5965 0.8607; N 0.7999 0.4042 0.8608; N 0.5006 0.4998 0.9358; N 0.7198 0.4996 0.0258; C 0.8814 0.5525 0.8070; C 0.8812 0.4480 0.8071; C 0.4676 0.5001 0.0093; C 0.5870 0.5000 0.0582; C 0.6977 0.7360 0.9320; C 0.7267 0.7507 0.7935; C 0.9484 0.7499 0.8772; C 0.6969 0.2647 0.9321; C 0.7260 0.2501 0.7936; C 0.9476 0.2505 0.8773; C 0.4484 0.4997 0.8016; C 0.2863 0.5940 0.8891; C 0.2860 0.4058 0.8892; C 0.9869 0.4995 0.0234; C 0.8541 0.5935 0.1234; C 0.8539 0.4055 0.1234; C 0.7941 0.7072 0.8653; C 0.7934 0.2935 0.8655; C 0.3806 0.4998 0.8799; C 0.8521 0.4995 0.0740; H 0.9437 0.5957 0.7659; H 0.9433 0.4046 0.7660; H 0.3545 0.5006 0.0294; H 0.5737 0.5004 0.1191; H 0.5870 0.7046 0.9260; H 0.6891 0.8179 0.9358; H 0.7440 0.7075 0.9848; H 0.7915 0.7315 0.7436; H 0.7212 0.8328 0.7974; H 0.6147 0.7222 0.7852; H 0.9983 0.7193 0.9284; H 0.9437 0.8317 0.8834; H 0.0208 0.7323 0.8297; H 0.5863 0.2962 0.9261; H 0.6882 0.1828 0.9358; H 0.7432 0.2931 0.9849; H 0.7908 0.2692 0.7438; H 0.7205 0.1679 0.7975; H 0.6140 0.2785 0.7853; H 0.9975 0.2810 0.9286; H 0.9426 0.1687 0.8835; H 0.0201 0.2680 0.8299; H 0.3613 0.4998 0.7588; H 0.5176 0.5661 0.7932; H 0.5175 0.4334 0.7933; H 0.2378 0.5985 0.9453; H 0.1962 0.5933 0.8482; H 0.3527 0.6616 0.8798; H 0.2380 0.4012 0.9455; H 0.1955 0.4067 0.8484; H 0.3520 0.3381 0.8797; H 0.9880 0.5659 0.9870; H 0.9878 0.4332 0.9869; H 0.0871 0.4993 0.0579; H 0.8486 0.6613 0.0886; H 0.9557 0.5963 0.1566; H 0.7616 0.5941 0.1629; H 0.8489 0.3377 0.0886; H 0.9551 0.4028 0.1569; H 0.7610 0.4049 0.1626"}, "gas": {"Co(tBu-dad)2": {"search": "The learned potential OrbMol-v2 relaxed 24 shaken starts, with any groups turned, and no other isomer tried. DFT relaxed the shape that it has in the crystal's start, and the potential's lowest. They ended within 0.3 kJ/mol.", "ligand_atoms_at_bonding_distance": "Co has 4 N", "dipole_D_in_r²SCAN": 0.0, "structure_Å": "Co 0.000 0.000 0.000; N 0.387 1.288 1.330; N -1.132 1.316 -0.750; N -0.599 -1.741 0.432; N 1.345 -0.862 -1.012; C -0.285 2.432 1.106; C -1.113 2.446 -0.019; C 0.171 -2.677 -0.154; C 1.227 -2.201 -0.933; C 1.794 -0.242 2.617; C 0.591 1.607 3.790; C 2.516 2.129 2.247; C -1.706 -0.064 -2.685; C -3.482 1.245 -1.495; C -1.746 2.427 -2.891; C -1.327 -3.181 2.327; C -2.827 -2.794 0.337; C -2.343 -0.931 1.942; C 2.255 1.237 -1.873; C 3.793 -0.580 -1.089; C 2.483 -0.852 -3.226; C 1.309 1.205 2.490; C -2.010 1.242 -1.945; C -1.760 -2.168 1.253; C 2.461 -0.279 -1.798; H -0.191 3.302 1.762; H -1.708 3.323 -0.286; H -0.018 -3.747 -0.031; H 1.916 -2.878 -1.445; H 0.952 -0.917 2.834; H 2.532 -0.326 3.430; H 2.259 -0.582 1.679; H 0.285 2.664 3.783; H 1.260 1.457 4.651; H -0.309 0.990 3.939; H 3.047 1.833 1.330; H 3.221 2.071 3.091; H 2.197 3.177 2.135; H -2.386 -0.181 -3.543; H -0.670 -0.070 -3.054; H -1.826 -0.929 -2.016; H -3.728 2.166 -0.945; H -4.151 1.175 -2.368; H -3.683 0.387 -0.835; H -0.682 2.467 -3.168; H -2.340 2.311 -3.812; H -2.020 3.389 -2.435; H -0.968 -4.123 1.886; H -0.520 -2.763 2.948; H -2.179 -3.421 2.982; H -3.157 -2.067 -0.420; H -3.705 -3.104 0.925; H -2.432 -3.678 -0.186; H -1.611 -0.491 2.635; H -2.606 -0.159 1.202; H -3.247 -1.202 2.509; H 2.173 1.671 -0.865; H 1.328 1.477 -2.415; H 3.101 1.710 -2.396; H 3.793 -0.153 -0.074; H 4.635 -0.141 -1.649; H 3.962 -1.664 -1.004; H 1.511 -0.695 -3.718; H 3.259 -0.347 -3.822; H 2.702 -1.930 -3.235"}}}, "run_times": ["r²SCAN single point on a molecule, to choose its spin, in VASP, 3 runs (65 atoms): 156 to 620 s each on 16 vCPUs (AMD EPYC).", "rev-vdW-DF2 relaxation of a crystal and its cell in VASP (260 atoms): 9,154 s on 32 vCPUs (AMD EPYC).", "single points on a crystal, up to r²SCAN+rVV10, in VASP (260 atoms): 2,068 s on 32 vCPUs (AMD EPYC).", "single points on a crystal, up to PBE0, in VASP (260 atoms): 13,470 s on 32 vCPUs (Intel Xeon).", "rev-vdW-DF2 single point on a molecule in its crystal's shape, in VASP (65 atoms): 6,130 s on 16 vCPUs (AMD EPYC).", "a search of a molecule's shapes, with the learned potential OrbMol-v2 (65 atoms): 174 s on 8 vCPUs (AMD EPYC).", "rev-vdW-DF2 relaxation of a molecule in VASP, 2 runs (65 atoms): 2,060 to 2,292 s each on 16 vCPUs (AMD EPYC).", "single points on a molecule, up to r²SCAN+rVV10, in VASP (65 atoms): 3,969 s on 16 vCPUs (AMD EPYC).", "single points on a molecule, up to PBE0, in VASP (65 atoms): 7,259 s on 16 vCPUs (AMD EPYC)."]}